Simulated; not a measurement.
{"formula": "C2H2CaO4", "space_group": "P4_32_12", "property": "refractive index and optical absorption", "method": {"name": "r²SCAN+rVV10 by independent particles, moved to HSE06's gap, without excitons, local fields, phonons or spin–orbit coupling", "program": "dft", "known_error": "In our tests on 54 crystals with direct gaps over 1.2 eV, it missed the refractive index measured below the gap by 3% on average, while Abbe numbers were about a quarter too high, and absorption near the edge was often only half the measured."}, "notes": ["The onsets share the error of HSE06's gap. In our tests on 19 crystals other than halides to which it gave over 6 eV, HSE06 missed the measured gap, mostly an edge of absorption, by 0.65 eV on average, and was usually too narrow.", "The remaining notes are on the crystal's structure and ground state.", "The gap in r²SCAN+rVV10 is typically 20 to 30% too narrow, by our tests."], "structure": {"cell": {"a": 6.793, "c": 8.912}, "sites": [["Ca", "4a", 0.211, 0.211, 0], ["H", "8b", 0.1086, 0.6733, 0.1855], ["C", "8b", 0.1806, 0.701, 0.0766], ["O", "8b", 0.0552, 0.2784, 0.245], ["O", "8b", 0.1251, 0.7843, 0.4612]], "relaxed_in": "r²SCAN+rVV10", "starting_structure": "a measured one from the Crystallography Open Database"}, "values": {"refractive_index_at_long_wavelengths": 1.57, "electronic_permittivity": 2.48, "refractive_index_at_589_nm": 1.59, "refractive_index_at_589_nm_by_polarisation": {"across c": 1.61, "along c": 1.55}, "birefringence_at_long_wavelengths": 0.058, "birefringence_at_589_nm": 0.063, "abbe_number": 56, "onset_of_direct_absorption_at_1_per_μm_eV": 6.66, "onset_above_band_gap_eV": 0.17, "onset_of_direct_absorption_at_10_per_μm_eV": 7.09, "direct_absorption_at_589_nm_per_μm": 0, "efficiency_of_an_ideal_solar_cell_0.5_μm_thick_by_direct_absorption_percent": 0.0}, "ground_state": {"method": "r²SCAN+rVV10", "program": "dft", "energy_above_hull_meV_per_atom": 147, "magnetic_order": "none"}, "notes_on_the_results": {"notes": ["Every transition is moved up by 1.37 eV, which makes the least direct gap 6.59 eV, as in HSE06. The band gap in HSE06 is 6.49 eV, and without phonons nothing is absorbed between the two.", "The transition across r²SCAN+rVV10's least direct gap, at Γ, is forbidden or nearly so: its Kane energy 2|p|²/m is under 0.01 eV. The first transition at that point whose mean Kane energy is 1 eV or more lies 1.26 eV higher.", "The polarisations' onsets lie close together: their spread, from where one reaches 1 per μm to where all do, is 0.01 eV.", "Up to 14 eV, the mean ε₂, smoothed, has peaks of 3.3 at 7.7 eV and 3.0 at 11.1 eV."]}, "run_times": {"this_property": ["HSE06 single point with band energies (36 atoms, 3×3×3 k-mesh, bands at 6 k-points): 51 s on 16 vCPUs (AMD EPYC).", "r²SCAN+rVV10 single point with independent-particle optics, 2 runs (36 atoms, 36 k-points): 50 s (1 k-point for the optics, 82 empty bands) and 9.1 min (115 empty bands) on 4 vCPUs (AMD EPYC).", "Together these used 53 vCPU-minutes."]}}